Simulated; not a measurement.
{"formula": "Mn3As", "space_group": "Cmcm", "property": "surface energy and work function", "of": {"face": "(0 1 0)", "termination": "Mn, with As at 0.39 Å beneath it as cut"}, "method": {"name": "r²SCAN on a slab", "program": "dft", "known_error": "In our r²SCAN tests on four faces of Fe and Ni, work functions were 0.25 to 1.0 eV too low, and Fe's mean surface energy matched measurement; other magnets' are untested."}, "notes": ["The slab was started in the crystal's magnetic order, and no other was tried at the face.", "The surface stress is rough: in our test on one face of a metal, it went from 0.8 to 1.9 N/m with the mesh and the thickness.", "The moments are sizes, for each element's outermost atoms, however deep those lie. Each is within a sphere whose radius is about 0.4 of its atom's shortest bond, so a change in that bond at the face changes the value by that alone.", "The cut breaks 13.5 Mn–As (2.54 Å) bonds per nm², for the two new faces together.", "The slab is bare and stoichiometric. A learned potential (PET-OMat) chose its cut and starting positions, from which r²SCAN relaxed it. A reconstruction may have been missed, and no other thickness was tried.", "The remaining notes are on the crystal's structure and ground state.", "r²SCAN can give a metal moments that are too large, or that the real one lacks, and can choose the wrong order.", "r²SCAN's large moments on Mn made several metals' volumes over 5% too large in our tests."], "values": {"surface_energy_J_per_m2": 0.88, "work_function_eV": 3.57, "tensile_surface_stress_averaged_over_directions_N_per_m": 0.9, "outer_atoms_move_out_from_slab_middle_A": {"Mn": -0.17}, "moment_within_spheres_of_topmost_atoms_μB": {"Mn": 4.23}, "their_moment_within_spheres_in_the_crystal_μB": {"Mn": 4.0}}, "structure": {"cell": {"a": 3.846, "b": 16.517, "c": 3.85}, "sites": [["Mn", "4c", 0, 0.0562, 0.25], ["Mn", "4c", 0, 0.4448, 0.25], ["Mn", "4c", 0, 0.8148, 0.25], ["As", "4c", 0, 0.6613, 0.25]], "relaxed_in": "r²SCAN", "starting_structure": "a calculated one from the Materials Project", "slab": {"atoms": 16, "thickness_A": 16.5, "surface_cell": {"a": 3.85, "b": 3.85, "gamma": 90.0}}}, "ground_state": {"method": "r²SCAN", "program": "dft", "energy_above_hull_meV_per_atom": 0, "magnetic_order": "antiferromagnetic"}, "run_times": {"this_property": ["The learned potential PET-OMat, first guess at the structure, which DFT may not use (8 atoms): 7 s on 4 vCPUs (Intel Xeon).", "The learned potential PET-OMat, screening and relaxations of candidate slabs, 3 runs (at most 96 atoms): from 23 s (1 face) to 2.1 min (14 faces) on 16 vCPUs (AMD EPYC), summing to 3.4 min.", "r²SCAN relaxation in a fixed cell (16 atoms, 100 k-points, spin-polarised, cell with vacuum, 4 steps): 5 s on one H100 GPU.", "r²SCAN relaxation in a fixed cell, 2 runs (24 atoms, 50 k-points, spin-polarised, cell with vacuum, 6 steps): 2.9 to 3.5 min each on 16 vCPUs (AMD EPYC).", "r²SCAN single point, 2 runs (spin-polarised): 5 s (16 atoms, 225 k-points, cell with vacuum) and 5 s (8 atoms, 1,800 k-points) on one H100 GPU.", "r²SCAN single point, 4 runs (spin-polarised): from 77 s (8 atoms, 1,785 k-points) to 3.0 min (24 atoms, 105 k-points, cell with vacuum) on 16 vCPUs (AMD EPYC), summing to 8.5 min.", "Together these used 4.9 vCPU-hours and 15 s of an H100.", "These runs were for 3 cuts of its faces together."]}}